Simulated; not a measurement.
{"formula": "GaAlAs2", "space_group": "P-4m2", "property": "a dopant's or impurity's charge states, levels and formation energy", "of": {"defect": "interstitial F"}, "series": ["Guests between the atoms in GaAlAs2 (P-4m2)", "F between the atoms in different crystals"], "results": {"r²SCAN": {"method": {"name": "r²SCAN supercell at one k-point, searched from several starting structures in PBEsol, corrected for its size, and set against HSE06's band edges, with the energies of the states that are stable or nearly so from a larger supercell of 96 atoms at four k-points", "program": "VASP 6.6.1 for the supercells and the alignment of the band edges, and our DFT code for the host's permittivities, gap in HSE06 and competing phases, with our own scripts for the search, the relaxations and the size correction", "known_error": "As it's run here, against 10 measured levels of interstitials (all in Si or Ge), this method was 0.08 eV off on average, or 7% of the gap (18% at worst), where guessing mid-gap is 27% off. Any that it didn't find in the gap (2) count as at its edge. That passed our mark. The tests of the method as it's run here weren't blind: the calculation, and our rules for which values count, were refined after results on those cases had been seen, though nothing was fitted to them. Formation energies were checked only for 8 interstitial 3d metals in Si, and were 0.43 eV (16%) from measured ones on average, and mostly too low.", "formation_energies": "They are VASP's, all raised by 0.05 eV, which is our DFT code's difference from it on single points at a charge of −1, each with its own elements. That is because VASP's PAW files here are lighter."}, "values": {"host_band_gap_in_HSE06_eV": 1.85, "stable_charges": [1, -1], "transition_levels": [{"charges": "+1/-1", "above_valence_band_eV": 0.15, "below_conduction_band_eV": 1.7}], "formation_energy_with_fermi_level_at_valence_band_top_eV": {"+1": 2.37, "-1": 2.66}, "formation_energy_with_fermi_level_in_mid_gap_eV": 1.74, "growth_for_these_energies": {"favours_the_defect": "most", "chemical_potentials_from_elements_at_0_K_eV": {"F": -4.75}, "in_equilibrium_with": ["elemental As", "solid AlAs from the Materials Project", "solid AlF₃ from the Materials Project"]}}, "bader_charges": {"method": "Bader's partition of r²SCAN's density in our DFT code, on VASP's structures and spins, in units of e. They are usually much smaller than formal charges.", "by_the_cell's_charge": {"+1": {"guest": -0.86, "nearest_neighbours": [{"element": "Al", "count": 1, "mean_charge": 2.23, "in_the_perfect_crystal": 2.11}, {"element": "As", "count": 1, "mean_charge": -0.4, "in_the_perfect_crystal": -1.45}]}, "−1": {"guest": -0.98, "nearest_neighbours": [{"element": "Al", "count": 2, "mean_charge": 2.19, "in_the_perfect_crystal": 2.11}]}}}, "second_code": {"method": "Our DFT code repeated the stable states in r²SCAN as single points on VASP's structures and spins, with its own PAW files and its own energies of the elements. It then searched each for a lower electronic state, with the spin free and the atoms held. The structures, the band edges, any change in a larger supercell and any hydrogen-like estimate are taken from the first calculation, so those aren't checked.", "levels_above_valence_band": {"(+1/−1)": {"VASP_eV": 0.15, "dft_eV": 0.15, "difference_as_percent_of_the_gap": 0.3}}, "formation_energy_from_the_elements_in_mid_gap": {"VASP_eV": -3.06, "dft_eV": -3.01, "difference_as_percent": 1.7}, "search_by_charge": {"+1": "It found no state more than 0.05 eV lower.", "−1": "It found no state more than 0.05 eV lower."}}}, "HSE06": {"method": {"name": "HSE06 supercell at one k-point, with the atoms relaxed from where r²SCAN left them after a search in PBEsol, and corrected for its size, with r²SCAN's changes of energy in a larger supercell of 96 atoms at four k-points", "program": "Our DFT code, after the semilocal runs in VASP 6.6.1, with our own scripts for the search, the relaxations and the size correction", "known_error": "As it's run here, against 9 measured levels of interstitials (all in Si or Ge), this method was 0.13 eV off on average, or 12% of the gap (28% at worst), where guessing mid-gap is 26% off. Any that it didn't find in the gap (2) count as at its edge. That missed our pass mark, since it lacked over a fifth of the levels. It gave no value for 1 more. The tests of the method as it's run here weren't blind: the calculation, and our rules for which values count, were refined after results on those cases had been seen, though nothing was fitted to them."}, "values": {"host_band_gap_eV": 1.85, "stable_charges": [1, -1], "transition_levels": [{"charges": "+1/-1", "above_valence_band_eV": 0.21, "below_conduction_band_eV": 1.64}]}}, "DD-RSH-CAM": {"method": {"name": "DD-RSH-CAM supercell at one k-point, with the atoms relaxed from where r²SCAN left them after a search in PBEsol, and corrected for its size, with r²SCAN's changes of energy in a larger supercell of 96 atoms at four k-points", "program": "Our DFT code, after the semilocal runs in VASP 6.6.1, with our own scripts for the search, the relaxations and the size correction", "known_error": "As it's run here, against 9 measured levels of interstitials (all in Si or Ge), this method was 0.23 eV off on average, or 20% of the gap (54% at worst), and mostly too high, where guessing mid-gap is 26% off. Any that it didn't find in the gap (2) count as at its edge. That missed our pass mark, since it lacked over a fifth of the levels. It gave no value for 1 more. The tests of the method as it's run here weren't blind: the calculation, and our rules for which values count, were refined after results on those cases had been seen, though nothing was fitted to them."}, "values": {"host_band_gap_eV": 2.01, "stable_charges": [1, -1], "transition_levels": [{"charges": "+1/-1", "above_valence_band_eV": 0.27, "below_conduction_band_eV": 1.75}]}}}, "agreement": "The functionals r²SCAN, HSE06 and DD-RSH-CAM agree that this defect can turn positive (a donor level) or negative (an acceptor level), and that it is stable at a charge of +1 and −1. A level counts here however deep it is, and needn't dope the crystal. The one level that can be compared is (+1/−1): r²SCAN, HSE06 and DD-RSH-CAM put it 8%, 11% and 13% of the way up their gaps, and differ by 5% of the gap. These results aren't independent: the hybrids start from r²SCAN's structures and spins, or from each other's, and try no other charge, and r²SCAN takes HSE06's band edges.", "formation_energy_from_the_elements_in_mid_gap": {"about": "The guest comes from its element at 0 K, and any atom that it replaces returns to its own, so no compound limits their chemical potentials. The Fermi level is in the middle of HSE06's gap, and each method has its own lowest charge there. The elements have r²SCAN's structures and magnetic orders in each method, but for weak moments and moves worth under 0.05 eV, and any change that r²SCAN found in a larger supercell is added in each. Unless it's noted otherwise, the r²SCAN and rev-vdW-DF2 values are VASP's, shifted by our DFT code's difference from it on single points in r²SCAN. The HSE06 value comes from the same code and supercells as its levels, with no dispersion forces. The rev-vdW-DF2 value comes from single points in VASP on r²SCAN's structures and spins, at each charge within 0.5 eV of the lowest in r²SCAN. HSE06's and rev-vdW-DF2's formation energies haven't been checked against measurements.", "r²SCAN": {"program": "VASP, shifted towards our DFT code", "charge": -1, "energy_eV": -3.01}, "HSE06": {"program": "our DFT code", "charge": -1, "energy_eV": -2.76, "by_charge_with_fermi_level_at_valence_band_top_eV": {"+1": -2.25, "−1": -1.83}}, "rev-vdW-DF2": {"program": "VASP, shifted towards our DFT code", "charge": -1, "energy_eV": -2.98}, "agreement": {"on_the_sign": "they agree", "spread_eV": 0.25, "spread_as_percent_of_the_mean_size": 9}}, "explaining_quantities": {"about": "These are for the first supercell, and the charges that came out stable, except those whose energy is only an estimate. Each functional relaxes from the last one's structure, and stops once it's predicted to gain under 8 meV more (16 in r²SCAN, after its first step), so distances may be a few hundredths of an Å off its own minimum, or still the last one's. One k-point can split bonds that should be equal, by as much as 6% for a soft centre in a narrow gap, and so a splitting of that size doesn't show a real distortion. A guest's move off its site may be false too. Orbitals are Kohn–Sham ones at the supercell's one k-point, which misses the band edges, and count from that functional's own valence-band top with no correction for the cell's charge, so they aren't transition levels. The nearest atoms needn't all be bonded.", "host_band_edges_on_r²SCAN's_structure_with_the_mean_potentials_aligned": {"r²SCAN": {"valence_band_top_eV": 0.0, "conduction_band_bottom_eV": 1.45}, "HSE06": {"valence_band_top_eV": -0.2, "conduction_band_bottom_eV": 1.65}}, "host_static_permittivity_in_r²SCAN_principal_values": [11.8, 11.8, 11.8], "r²SCAN": {"moments_and_shares": "within VASP's atomic spheres", "by_charge": {"+1": {"nearest_atoms_Å": {"Al": [1.77], "As": [2.01, 2.91], "Ga": [3.06]}, "largest_move_of_a_host_atom_Å": 0.7, "the_cell's_moment_μB": 0, "highest_filled_orbital": {"eV": -0.28, "percent_on_the_guest": 0}, "lowest_empty_orbital": {"eV": 1.23, "percent_on_the_guest": 12}}, "-1": {"nearest_atoms_Å": {"Al": [1.93, 1.94], "Ga": [2.69, 2.7]}, "largest_move_of_a_host_atom_Å": 0.35, "the_cell's_moment_μB": 0, "highest_filled_orbital": {"eV": -0.02, "percent_on_the_guest": 0}, "lowest_empty_orbital": {"eV": 2.17, "percent_on_the_guest": 0}}}}, "HSE06": {"moments_and_shares": "Hirshfeld's and Voronoi's, in our DFT code", "by_charge": {"+1": {"nearest_atoms_Å": {"Al": [1.76], "As": [1.99, 2.92], "Ga": [3.08]}, "largest_move_of_a_host_atom_Å": 0.7, "the_cell's_moment_μB": 0, "highest_filled_orbital": {"eV": -0.31, "percent_on_the_guest": 0}, "lowest_empty_orbital": {"eV": 1.72, "percent_on_the_guest": 10}}, "-1": {"nearest_atoms_Å": {"Al": [1.93, 1.94], "Ga": [2.7, 2.7]}, "largest_move_of_a_host_atom_Å": 0.35, "the_cell's_moment_μB": 0, "highest_filled_orbital": {"eV": -0.07, "percent_on_the_guest": 0}, "lowest_empty_orbital": {"eV": 2.53, "percent_on_the_guest": 0}}}}, "DD-RSH-CAM": {"moments_and_shares": "Hirshfeld's and Voronoi's, in our DFT code", "by_charge": {"+1": {"nearest_atoms_Å": {"Al": [1.72], "As": [1.91, 2.97], "Ga": [3.13]}, "largest_move_of_a_host_atom_Å": 0.66, "the_cell's_moment_μB": 0, "highest_filled_orbital": {"eV": -0.31, "percent_on_the_guest": 0}, "lowest_empty_orbital": {"eV": 1.91, "percent_on_the_guest": 10}}, "-1": {"nearest_atoms_Å": {"Al": [1.92, 1.93], "Ga": [2.7, 2.7]}, "largest_move_of_a_host_atom_Å": 0.36, "the_cell's_moment_μB": 0, "highest_filled_orbital": {"eV": -0.06, "percent_on_the_guest": 0}, "lowest_empty_orbital": {"eV": 2.6, "percent_on_the_guest": 0}}}}}, "structure": {"host": {"relaxed_in": "r²SCAN", "relaxed_by": "our DFT code", "cell": {"a": 4.014, "c": 5.669}, "sites": [["Ga", "1a", 0, 0, 0], ["Al", "1c", 0.5, 0.5, 0.5], ["As", "2g", 0, 0.5, 0.2507]], "starting_structure": "an ordered model of a disordered alloy, made by putting other elements into a structure from the Materials Project or the Crystallography Open Database and relaxing it with the learned potential PET-OMat"}, "defect_in_r²SCAN": {"supercell_vectors_Å": [[-4.014, -8.028, -5.669], [4.014, -8.028, 5.669], [-8.028, 4.014, 5.669]], "the_16_nearest_atoms_from_the_guest_by_charge_Å": {"+1": [["Al", -0.07, -1.1, -1.39], ["As", -0.07, 1.93, 0.55], ["As", -0.07, -2.9, 0.23], ["Ga", 2.03, 1.45, 1.78], ["Ga", -2.19, 1.45, 1.76], ["As", 1.95, -0.72, -2.66], ["As", -2.09, -0.69, -2.63], ["As", 1.92, -0.68, 3.04], ["Al", -0.07, 3.41, -1.37], ["Ga", 1.93, -2.69, 1.61], ["As", -2.04, -0.66, 3.02], ["Ga", -2.08, -2.7, 1.64], ["Al", 3.87, -0.67, -1.13], ["As", 3.91, 1.35, 0.25], ["As", -4.07, 1.33, 0.19], ["Al", -4.08, -0.7, -1.18]], "-1": [["Al", 0.0, -1.69, 0.95], ["Al", 0.0, 1.7, 0.95], ["Ga", 2.05, 0.0, -1.75], ["Ga", -2.05, 0.0, -1.76], ["As", 0.01, 0.01, 2.75], ["As", 2.08, 2.03, -0.34], ["As", 2.08, -2.03, -0.34], ["As", -2.06, 2.05, -0.38], ["As", -2.06, -2.05, -0.38], ["As", 0.0, -0.01, -3.16], ["Ga", -2.04, 0.0, 4.02], ["Ga", 2.05, 0.02, 4.03], ["As", 0.01, -3.87, 2.4], ["As", 0.02, 3.88, 2.39], ["Al", -4.01, 2.01, 1.07], ["Al", -4.01, -2.02, 1.08]]}}}, "notes": {"on all the methods": ["Charges from +1 to −1 were calculated, in a supercell of 48 atoms whose images lie 10.6 Å apart. There, at one mean-value k-point, away from Γ, VASP relaxed 43 defect structures with PBEsol, and then, with r²SCAN, the best at each charge that the defect held. A relaxation stops, often at its first step in the second functional, once it is predicted to gain under 4 meV more in the first or 8 meV in the second (16 after its first step), and that gain is counted. One that runs out of steps may have up to 50 meV left. The size correction (after Kumagai and Oba) uses a static permittivity of 11.8. Of the structures in PBEsol, 24 began from random places, at charges of +1 and −1, and two of these came to no usable end. Where PBEsol left other forms near the best there, the lowest few were relaxed in r²SCAN too. Last, three in PBEsol began from the best structure of a nearby charge. That stage found no clearly lower state that is counted. Since the first supercell's size can decide between close structures, three more of them, at a charge of +1, were relaxed in r²SCAN in a larger one too. No clearly lower state came of that.", "Only its likeliest places and some random ones were calculated, so a lower one may have been missed.", "A guest that takes a host atom's site, and leaves that atom between the others, can count as this defect too, but the search often misses such forms. The values aren't compared with those of the two as separate defects, which may cost less.", "Only the nearest neighbours are listed, so longer bonds may be left out.", "Every value leaves out spin–orbit coupling, which in r²SCAN narrows the host's gap by 0.10 eV (7%).", "The host was relaxed with its symmetry kept. On a coarser k-mesh that both codes took, VASP's gap with the supercell's PAW files differs from our DFT code's in HSE06 by −0.003 eV (−0.2%), and in DD-RSH-CAM by −0.003 eV (−0.2%).", "DD-RSH-CAM's share of exact exchange comes from the electronic permittivity in r²SCAN, and wasn't made self-consistent. Fitted to the screening in the random-phase approximation on r²SCAN's bands, its inverse range is 1.20 Å⁻¹.", "The search can still miss a lower structure. In 91 settled defects of a random sample, twelve further random starting structures at each charge that they held lowered the least energy at some Fermi level by over 0.1 eV in 11, in r²SCAN's first supercell. The median of those falls was 0.4 eV (17% of the gap), and the largest 1.9 eV. Counting unstable charges too, 27 of 424 states fell by over 0.1 eV. This record's values include no such further random structures.", "To scale any error here, 0.1 eV is 5.4% of this crystal's gap in HSE06. The tests and other runs of ours that the methods' notes cite mostly used earlier builds of the programs."], "on r²SCAN": ["Aligned by the mean electrostatic potential, HSE06's valence-band top lies 0.20 eV below r²SCAN's, and its conduction-band bottom 0.19 eV above r²SCAN's, whose gap is 1.45 eV with the supercell's settings. Unless it is said below, a deep level stays put while those edges move, so its depth changes by that edge's shift.", "With r²SCAN, VASP also relaxed the states that are stable or nearly so in a larger supercell, of 96 atoms whose images lie 13.9 Å apart, and corrected them likewise. That changed their energies by +0.13 eV at +1, +0.02 eV at 0 and +0.02 eV at −1. In that cell they and the perfect crystal were last relaxed with four k-points in place of one, which by itself changed their energies by up to 0.04 eV. The results include those changes, while the structures are the first cell's. Any other charge takes the change of the nearest one that was repeated. Counting from the valence-band top, the first cell alone gave (+1/−1) at 0.20 eV.", "The level (+1/−1) takes more than one electron at once (negative U), and there the charge 0 lies 0.11 eV higher by a hydrogen-like estimate.", "At a charge of −1, it has 2 Al at 1.94 Å. At a charge of +1, it has 1 Al at 1.77 Å and 1 As at 2.01 Å.", "These energies put the crystal 4 meV per atom above its competing phases of other formulas, which is within the functional's error, so it is taken as level with them, which narrows the chemical potentials' range or fixes them. From its element at 0 K, whatever else that would form, it costs 4.75 eV less.", "F₂ is taken as no richer than at 1000 K and 1 bar, and all else is at 0 K.", "The chemical potentials rest on energies at 0 K in r²SCAN, by our DFT code, of the elements, the host and any competing phases, each relaxed within its symmetry and searched for lower magnetic states in small cells. Those phases were picked from lists of known and predicted crystals by earlier calculations and learned potentials' estimates, so one may have been missed. Unmeasured cells that seem to be only the host with a little of the guest weren't counted."], "on HSE06": ["Our DFT code then relaxed the perfect cell and three of the defect's structures in HSE06, on the same lattice. The perfect cell's atoms hardly moved. The valence-band top and the gap of 1.85 eV are HSE06's by our DFT code for the crystal's own cell, whose atoms were relaxed likewise, but on a k-mesh and with its symmetry kept. That hardly changed the gap.", "At each structure's end our DFT code searched for a lower electronic state, with the net spin free. The atoms were held in that search, so it can miss a state that is lower only once they have moved. For the states that count it found none more than 0.03 eV lower.", "With r²SCAN, VASP also relaxed the states that are stable or nearly so in a larger supercell, of 96 atoms whose images lie 13.9 Å apart, and corrected them likewise. That changed their energies by +0.13 eV at +1, +0.02 eV at 0 and +0.02 eV at −1. In that cell they and the perfect crystal were last relaxed with four k-points in place of one, which by itself changed their energies by up to 0.04 eV. HSE06 wasn't run in that cell, and its energies at those charges are given the same changes. Any other charge takes the change of the nearest one that was repeated.", "As the Fermi level rises through the gap, the defect's charge goes from +1 to −1. (+1/−1) lies 0.21 eV above the valence-band top and 1.64 eV below the conduction-band bottom. It takes more than one electron at once (negative U), and there the charge 0 lies 0.17 eV higher by a hydrogen-like estimate.", "Counting from the valence-band top, the study from r²SCAN's energies, in the same gap, has (+1/−1) at 0.15 eV.", "At a charge of −1, it has 2 Al at 1.94 Å. At a charge of +1, it has 1 Al at 1.76 Å and 1 As at 1.99 Å.", "The defect's own relaxation in HSE06 gained 0.02 eV at +1, 0.01 eV at 0 and 0.00 eV at −1."], "on DD-RSH-CAM": ["Our DFT code then relaxed the perfect cell and three of the defect's structures in DD-RSH-CAM, on the same lattice. The perfect cell's atoms moved by up to 0.01 Å, which gained 0.01 eV, and the defect's structures were given the same moves beforehand. The valence-band top and the gap of 2.01 eV are DD-RSH-CAM's by our DFT code for the crystal's own cell, whose atoms were relaxed likewise, but on a k-mesh and with its symmetry kept. That narrowed the gap by 0.01 eV. DD-RSH-CAM's share of exact exchange falls from 100% at short range to 10% at long range, which is the inverse of the crystal's electronic permittivity, and is half way between at 0.4 Å.", "At each structure's end our DFT code searched for a lower electronic state, with the net spin free. The atoms were held in that search, so it can miss a state that is lower only once they have moved. For the states that count it found none more than 0.03 eV lower.", "With r²SCAN, VASP also relaxed the states that are stable or nearly so in a larger supercell, of 96 atoms whose images lie 13.9 Å apart, and corrected them likewise. That changed their energies by +0.13 eV at +1, +0.02 eV at 0 and +0.02 eV at −1. In that cell they and the perfect crystal were last relaxed with four k-points in place of one, which by itself changed their energies by up to 0.04 eV. DD-RSH-CAM wasn't run in that cell, and its energies at those charges are given the same changes. Any other charge takes the change of the nearest one that was repeated.", "As the Fermi level rises through the gap, the defect's charge goes from +1 to −1. (+1/−1) lies 0.27 eV above the valence-band top and 1.75 eV below the conduction-band bottom. It takes more than one electron at once (negative U), and there the charge 0 lies 0.23 eV higher by a hydrogen-like estimate.", "Counting from the valence-band top, the study from r²SCAN's energies, in HSE06's gap of 1.8 eV, has (+1/−1) at 0.15 eV. That puts (+1/−1) 1.70 eV below HSE06's conduction-band bottom.", "At a charge of −1, it has 2 Al at 1.93 Å. At a charge of +1, it has 1 Al at 1.72 Å and 1 As at 1.91 Å.", "The defect's own relaxation in DD-RSH-CAM gained 0.07 eV at +1, 0.04 eV at 0 and 0.02 eV at −1."]}, "run_times": ["HSE06 single point, with a search for lower states, in our DFT code (48 atoms): 407 s on 8 vCPUs (Intel Xeon).", "HSE06 relaxation, with a search for lower states, in our DFT code, 4 runs (48 to 49 atoms): 196 to 558 s each on 8 vCPUs (AMD EPYC, Intel Xeon).", "HSE06 band edges of the host in our DFT code, 2 runs (4 atoms): 8 s each on 16 vCPUs (AMD EPYC).", "HSE06 relaxation of the host's own cell in our DFT code (4 atoms): 9 s on 8 vCPUs (AMD EPYC).", "DD-RSH-CAM single point, with a search for lower states, in our DFT code (48 atoms): 642 s on 8 vCPUs (AMD EPYC).", "DD-RSH-CAM relaxation, with a search for lower states, in our DFT code, 4 runs (48 to 49 atoms): 744 to 1,737 s each on 8 vCPUs (AMD EPYC, Intel Xeon).", "DD-RSH-CAM band edges of the host in our DFT code, 2 runs (4 atoms): 10 s each on 16 vCPUs (AMD EPYC).", "DD-RSH-CAM relaxation of the host's own cell in our DFT code (4 atoms): 11 s on 8 vCPUs (AMD EPYC).", "HSE06 single point of a reference in our DFT code (2 atoms): 5 s on 8 vCPUs (AMD EPYC).", "r²SCAN single point, with a search for lower states, in our DFT code, 3 runs (48 to 49 atoms): 59 to 69 s each on 8 vCPUs (Intel Xeon).", "r²SCAN single point of a reference in our DFT code (2 atoms): 5 s on 8 vCPUs (AMD EPYC)."]}